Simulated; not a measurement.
{"film": "amorphous In–Ga–Zn oxide (In:Ga:Zn = 2:2:1)", "defect": "one added H", "series": "Added H atoms in amorphous In–Ga–Zn oxide (In:Ga:Zn = 2:2:1), from site to site", "method": "Plane-wave PAW DFT in our DFT code, at the one k-point (¼, ¼, ¼) and at the film's own fixed lattice. r²SCAN found the structures, with the middle of a smooth cutoff at 330 eV in the searches and then at 540 eV. HSE06, DD-PBE0 and HISS are single points at those structures, at 510 eV. DD-PBE0 has 1/ε∞ = 0.278 of exact exchange, by the film's calculated ε∞, and HISS is a double range-separated hybrid. An even number of electrons was relaxed without spin, and then tested for a lower magnetic state in r²SCAN, but in the hybrids only at saddles with a narrow gap. \"HSE06, relaxed\" is no single point, but has each structure converged again in HSE06. At each charge DFT relaxed starting structures about the site, and for a full shell that stayed there a learned potential proposed more. The lowest form at the site was taken, which needn't be the lowest in the cell. Where hops were searched, it then settled, step by step, into any lower minimum that it reaches with its electrons kept, either over less than 0.2 eV or, if that minimum is no hop away, by a way no higher than its lowest hop. Values are for the settled form unless they say otherwise. H was searched throughout one sphere, of radius 3.5 Å about an O, so its forms lie at different places. At +1 it's a hydroxyl. At −1 it was searched as H⁻ on metal, and separately as a hydroxyl beside two electrons that metals trap within 4.2 Å of the H, and a level takes the lower of those in each method unless it says otherwise. That second search mostly began by drawing two metals together as the O between them made way. It had no learned potential, hops or settling, so how fast its form arises is unknown, and charge 0 wasn't started from it. A formation energy has the Fermi level at the conduction edge, counts O from ½O₂ and H from ½H₂ at rest, and has Kumagai and Oba's correction for a charge's images. A level (q/q′) is the Fermi level at which those charges tie. Levels are counted from the same method's conduction edge in the perfect cell, with its atoms at rest, so a negative one is in the gap and a positive one in the band. That edge is at Γ, from a 2×2×2 mesh. Electrons that spread over more than a quarter of the atoms are the band's, and give no value. Atoms' shares and charges, lengths and harmonic wavenumbers are r²SCAN's. A free energy adds the ideal gas and three modes for each atom that comes or goes, and no other change in the film's vibrations or edges. To see whether the glass itself had relaxed, each full shell's form was undone, with any missing O put back in the best of up to 25 holes. A form one hop away wasn't, and may include such a gain. It's the end of one of the lowest few hops, and others may end lower. In, Ga and Zn count as bonded to O within 2.65, 2.35 and 2.5 Å, and to H within 2.45, 2.2 and 2.25. A bond to O is broken or made if it passes that by 0.15 Å on both sides. Coordinates are in Å from the O, the vacant site, the H or the middle of two H.", "film's_making": "The film is modelled by 8 cubic, periodic and stoichiometric cells of 168 atoms, with no surface and no hydrogen of their own. A learned potential cooled each from a melt, at 10 K/ps from 1,900 to 700 K, at no pressure. r²SCAN relaxed the cells to zero pressure, though a cube keeps a shear stress of about 1 GPa, and aged them: it put a vacancy (neutral, and +2) or a proton at each O, or a hydride beside each metal atom, relaxed, undid that and relaxed again, and kept any form that was over 0.04 eV lower with no O–O or metal–metal bond. A wider search can still find lower ones. A sputtered or ALD film isn't made so, and its structure may differ.", "known_errors": "At 34 sites r²SCAN's search was repeated with twice the effort and another seed. Of their 60 forms, 49 kept their energy within 0.05 eV. Seven came out lower, by up to 0.4 eV (about 30% of r²SCAN's gap), and four higher, by up to 0.75. Forms in five compositions were relaxed again in cells eight times as large, in r²SCAN at the lower cutoff and with no new search. Some bare vacancies then gave their electrons to the band, and fell by 0.4 to 1.5 eV (30% of r²SCAN's gap or more), so the small cell can hold forms that a film wouldn't. They were all three neutral ones whose filled level lay within 0.3 eV of the conduction edge, three of 13 from there to 0.7, and seven of nine at +1 within 0.6, but none of 13 deeper forms. With electrons kept at the defect, 39 levels moved by 0.05 eV (root mean square; 4% of that gap), and 81 formation energies by 0.06, but 20 others, in which more than five atoms move over 0.5 Å, by 0.18 (15%). At the same structures, 16 r²SCAN levels differed in VASP by 0.04 eV, and 40 formation energies by 0.07 (root mean squares; 3 and 5% of the gap). From each method's conduction edge, 29 levels lay on average 0.57 eV higher in r²SCAN than in the RPA with G₀W₀'s edge, and 0.40 higher in HSE06 (19 and 14% of G₀W₀'s gap). DD-PBE0's and HISS's differed from the RPA's by 2 and 5% of it (root mean squares), though their gaps are 17% wider. Those tests were made before the hydroxyl was searched at −1. With about twice the starts its energy stayed within 0.05 eV at 17 of 24 sites, fell at six, by up to 0.3 eV (about 25% of r²SCAN's gap), and rose at one, by 0.4. A site then also starts from the whole cell's other minima, which lowered about one in eight, by a median of 0.3 eV and up to 1.2. Others may be missed by as much. In cells eight times as large, 20 forms with two electrons trapped beside one H were relaxed again too. Five of the nine whose filled level lay over r²SCAN's conduction edge or within 0.3 eV of it gave them to the band, but none of 11 deeper ones. With their electrons kept, their levels moved by 0.05 eV (root mean square; 3% of r²SCAN's gap). With the hydroxyl, 13 r²SCAN levels differed in VASP by 0.02 eV (2% of the gap), and 11 lay on average 0.57 eV over the RPA's, HSE06's 0.36 over, DD-PBE0's 0.04 under and HISS's 0.06 over (19, 12, 1 and 2% of G₀W₀'s gap). The correction for images puts its whole charge at the H, which by a model of two point charges lowers its level by about 0.02 eV.", "lab_check": "We found no measured thermodynamic level or formation energy of this defect in an amorphous film, so those and their trends with composition are unchecked. r²SCAN and HSE06 make H a shallow donor in crystalline ZnO, In₂O₃ and β-Ga₂O₃, as H or muonium is observed to be, while DD-PBE0 and HISS put its (+1/−1) level 0.3 eV under β-Ga₂O₃'s conduction edge. In dense amorphous InGaZnO₄ each method makes the lowest H⁺ stabler than the lowest H⁻ up to the conduction edge, in all eight cells, and in HSE06 no neutral atom was stable at any of 58 sites, as measured carriers and muons imply. A hydroxyl beside two trapped electrons, which was searched after that check, is stabler than the cell's lowest H⁺ at the edge in one of them in DD-PBE0 and HISS, and in none in r²SCAN or HSE06. With no bar set, H⁻'s filled level there (at the 50 or so sites where it stood out from the valence band) was on average 27% shallower in HSE06 than a measured state that grows with H but may be OH's, and 3 to 6% deeper in HISS and DD-PBE0. Five of hydrogen's harmonic wavenumbers in crystalline ZnO and In₂O₃ were 5.3% from measured ones in r²SCAN (root mean square, with the stretches' anharmonicity taken out), which just misses our bar of 5%. HSE06's gap of amorphous InGaZnO₄ is 21% under measured ones, and DD-PBE0's and HISS's are 8 to 9% over.", "cell": {"atoms": "In28 Ga28 Zn14 O98", "side_Å": 12.92, "film's_density_g/cm³": 5.88}, "site": "cell 1, site 137, an O that was chosen at random, apart from its cell's others", "cell's_gap_eV": {"r²SCAN": 1.49, "HSE06": 2.59, "DD-PBE0": 3.56, "HISS": 3.53, "HSE06, relaxed": 2.65}, "calculated_static_permittivity_in_the_correction": 12.5, "charges": [{"charge": "+1", "starting_structures": "54, of which 15 went to another place or bonding", "hydrogen_is": "a hydroxyl", "hydrogen": [{"nearest_O_Å": 0.971, "next_O_Å": 2.05, "between_those_O_Å": 2.98, "nearest_O's_metals": "Ga at 1.91 Å (5 O), Zn at 2.08 Å (5 O)", "Bader_charge_e": 0.59}], "from_the_chosen_site_Å": 2.63, "film's_change": {"furthest_move": "O by 1.40 Å", "move_over_0.5_Å": "7 O, 1 In, 2 Zn and 1 Ga", "bonds_broken": "5 In–O, 2 Ga–O and 2 Zn–O", "bonds_made": "3 In–O, 1 Ga–O and 3 Zn–O"}, "atoms_within_3.5_Å_xyz": "H 0.00 0.00 0.00; O 0.42 0.41 -0.78; O -1.27 -1.17 1.10; O -1.69 1.61 0.32; Ga -0.78 1.66 -1.59; O 1.65 1.08 1.54; Ga -0.76 -2.42 -0.26; Zn 2.38 0.87 -0.28; O 1.16 -2.32 -0.40; Ga 1.19 -1.43 -2.09; O -0.64 -1.77 -2.08; In -0.09 2.40 1.55; Ga -2.59 0.21 1.22; O 2.52 -0.09 -2.26; O -0.39 1.05 3.20; Ga 1.32 0.27 3.13; O -1.88 0.70 -2.81", "H's_wavenumbers_cm⁻¹": [3598, 1018, 860], "formation_energy_eV": {"r²SCAN": -1.15, "HSE06": -1.0, "DD-PBE0": -0.62, "HISS": -0.75, "HSE06, relaxed": -0.96}, "of_which_the_images'_correction_in_r²SCAN_eV": 0.06}, {"charge": "0", "searched_without": "any start from the hydroxyl beside trapped electrons, which with one electron may be a form too, and the lowest", "starting_structures": "2, of which 2 gave electrons to the conduction band", "no_form": "r²SCAN found none here, and the hybrids weren't tried."}, {"charge": "−1", "searched_as": "H⁻ on metal", "starting_structures": "45, of which 4 went to another place or bonding and 6 gave electrons to the conduction band", "hydrogen_is": "H on metal", "hydrogen": [{"nearest_O_Å": 2.618, "its_metals": "In at 1.89 Å (5 O), In at 1.92 Å (5 O)", "Bader_charge_e": -0.48}], "from_the_chosen_site_Å": 2.76, "film's_change": {"furthest_move": "O by 0.44 Å"}, "atoms_within_3.5_Å_xyz": "H 0.00 0.00 0.00; In -1.09 1.03 1.16; In 1.72 -0.82 0.14; O 0.85 -2.12 -1.28; O -0.02 2.68 0.22; O -1.64 -0.90 2.02; O -2.56 1.00 -0.41; O 2.48 1.08 0.69; O 1.37 -1.36 2.18; Zn 0.56 2.45 -1.58; O 0.99 1.03 -2.81; O 0.36 1.65 2.66; Ga 1.53 2.50 1.48; O 2.96 -0.35 -1.65; In -0.97 -3.07 -1.19", "H's_wavenumbers_cm⁻¹": [1556, 867, 672], "highest_filled_Kohn–Sham_level_with_over_8%_on_H,_where_near_or_over_the_valence_edge_eV": {"r²SCAN": -1.24, "HSE06": -2.17, "DD-PBE0": -3.11, "HISS": -3.01, "HSE06, relaxed": -2.19}, "formation_energy_eV": {"r²SCAN": 1.0, "HSE06": 0.86, "DD-PBE0": 0.44, "HISS": 0.49, "HSE06, relaxed": 0.82}, "of_which_the_images'_correction_in_r²SCAN_eV": 0.11, "to_add_for_a_free_energy_eV": {"for its H, against 0.05 bar of H₂": {"100 °C": 0.31, "250 °C": 0.43}}}, {"charge": "−1", "searched_as": "a hydroxyl beside two trapped electrons", "starting_structures": "94, of which 38 gave electrons to the conduction band, 3 went to another place or bonding and 5 trapped their charge elsewhere in the film", "hydrogen_is": "a hydroxyl", "hydrogen": [{"nearest_O_Å": 0.963, "next_O_Å": 2.36, "between_those_O_Å": 2.7, "nearest_O's_metals": "In at 2.14 Å (6 O), In at 2.15 Å (5 O)", "Bader_charge_e": 0.56}], "trapped_electrons": {"of_the_highest_filled_level": "In with 3 O has 28% (and gains 0.86 e), In with 5 O has 8% (and gains 0.18 e)", "closest_of_those_metals": "In–In at 3.18 Å, against 3.80 in the perfect film"}, "from_the_chosen_site_Å": 2.44, "film's_change": {"furthest_move": "O by 3.02 Å", "move_over_0.5_Å": "3 O and 1 In", "bonds_broken": "2 In–O", "bonds_made": "1 In–O"}, "atoms_within_3.5_Å_xyz": "H 0.00 0.00 0.00; O 0.56 0.55 0.56; O 1.50 -1.75 -0.49; O -2.03 1.48 0.34; In -0.66 1.61 1.96; In 2.39 -0.49 0.98; In -0.31 -2.74 -0.40; O -2.05 -2.00 0.50; O 1.60 1.47 -2.10; O -1.04 -0.32 2.92; Zn 1.08 2.82 -0.84; O -0.91 -2.00 -2.26; In 2.23 -0.80 -2.19; Ga -1.91 2.34 -1.32; O 0.47 3.19 0.94; Ga -2.45 -1.17 2.12", "H's_wavenumbers_cm⁻¹": [3783, 786, 543], "trapped_electrons'_Kohn–Sham_level_eV": {"r²SCAN": -0.52, "HSE06": -1.1, "DD-PBE0": -1.95, "HISS": -1.6, "HSE06, relaxed": -1.15}, "formation_energy_eV": {"r²SCAN": 0.76, "HSE06": 0.56, "DD-PBE0": 0.18, "HISS": 0.38, "HSE06, relaxed": 0.53}, "of_which_the_images'_correction_in_r²SCAN_eV": 0.1, "to_add_for_a_free_energy_eV": {"for its H, against 0.05 bar of H₂": {"100 °C": 0.43}}, "relaxed_at_+1,_in_r²SCAN_at_the_lower_cutoff": {"over_the_form_given_at_+1_eV": 0.75, "film's_furthest_atom_from_its_first_place_Å": 1.74}}], "level_(+1/−1)_from_the_conduction_edge_eV": {"r²SCAN": 0.95, "HSE06": 0.78, "DD-PBE0": 0.4, "HISS": 0.56, "HSE06, relaxed": 0.74}, "that_level_with_each_form_at_−1_eV": {"searched as H⁻ on metal": {"r²SCAN": 1.07, "HSE06": 0.93, "DD-PBE0": 0.53, "HISS": 0.62, "HSE06, relaxed": 0.89}, "searched as a hydroxyl beside two trapped electrons": {"r²SCAN": 0.95, "HSE06": 0.78, "DD-PBE0": 0.4, "HISS": 0.56, "HSE06, relaxed": 0.74}}, "stable_charge_at_the_conduction_edge,_before_any_hop": {"r²SCAN": "+1", "HSE06": "+1", "DD-PBE0": "+1", "HISS": "+1", "HSE06, relaxed": "+1"}, "those_methods_agree_on_it": true, "notes": ["At charge +1, the film doesn't go back once the defect is undone, but in r²SCAN stays 0.43 eV over where it began.", "In the second form at −1, the film doesn't go back once the defect is undone, but in r²SCAN stays 1.64 eV over where it began."], "note_on_the_runs": "A run of rough relaxations has up to four, with the time of all and the steps of the longest.", "run_times": ["rough r²SCAN relaxations of a search, in our DFT code, 30 runs (168 to 169 atoms): 55 to 519 s each on 8 vCPUs (AMD EPYC, Intel Xeon).", "relaxations with a learned potential, and not DFT, 2 runs (169 atoms): 6 to 8 s each on one shared H100.", "r²SCAN relaxation and single point, in our DFT code, 5 runs (168 to 169 atoms): 162 to 259 s each on 8 vCPUs (AMD EPYC).", "single points in HSE06, DD-PBE0, HISS, with the search for lower states, in our DFT code, 3 runs (168 to 169 atoms): 44 to 53 s each on one H200.", "HSE06 relaxation and single point, in our DFT code, 3 runs (168 to 169 atoms): 24 to 41 s each on one H200.", "r²SCAN force constants by finite differences, in our DFT code, 3 runs (169 atoms): 262 to 1,294 s each on 8 vCPUs (AMD EPYC, Intel Xeon).", "the molecule H₂ in each method, in our DFT code (2 atoms): 50 s on one H200.", "rough r²SCAN relaxations of a search, in our DFT code, 26 runs (168 to 169 atoms): 308 to 4,767 s each on 4 vCPUs (AMD EPYC, Intel Xeon).", "single points in HSE06, DD-PBE0, HISS, with the search for lower states, in our DFT code (169 atoms): 62 s on one H100.", "HSE06 relaxation and single point, in our DFT code (169 atoms): 24 s on one H100.", "rough r²SCAN relaxations of a search, in our DFT code (168 atoms): 8 s on one H200.", "r²SCAN relaxation and single point, in our DFT code (168 atoms): 14 s on one H100.", "single points in r²SCAN, HSE06, DD-PBE0, HISS, with the search for lower states, in our DFT code (168 atoms): 119 s on one H200.", "single points in HSE06, with the search for lower states, in our DFT code (168 atoms): 37 s on one H200."]}